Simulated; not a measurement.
{"formula": "Ba2Rh3AuSn4", "space_group": "P-4m2", "property": "Bader charges", "method": {"name": "r²SCAN, with Bader's analysis of the density", "program": "our DFT code", "known_error": "In our tests on over 100 crystals, our DFT code's and VASP's mean charges of an element differed by 0.01 e in the median, and by about 0.3 e at most, in perchlorates, where our DFT code's match a calculation with all the electrons."}, "notes": ["Sites are numbered by element in the order of the structure's list, and are given only where an element's atoms differ by 0.05 e or more.", "A Bader charge is not an oxidation state: in a salt it's usually smaller, and in an alloy it also counts how the atoms share the space.", "Our own script averages the atoms' charges, and gives any maximum of the density on a bond between two like atoms of a non-metal or metalloid to those atoms.", "Electrons between the atoms, as in an electride, count as an atom's unless the density has a maximum there.", "The values leave out spin–orbit coupling."], "structure": {"cell": {"a": 4.759, "c": 10.625}, "sites": [["Ba", "2g", 0, 0.5, 0.2452], ["Rh", "1a", 0, 0, 0], ["Rh", "2g", 0, 0.5, 0.6212], ["Au", "1b", 0.5, 0.5, 0], ["Sn", "1c", 0.5, 0.5, 0.5], ["Sn", "1d", 0, 0, 0.5], ["Sn", "2g", 0, 0.5, 0.8728]], "relaxed_in": "r²SCAN", "starting_structure": "a calculated one from the Alexandria database"}, "values": {"mean_charges_e": {"Ba": 1.28, "Rh": -0.91, "Au": -0.88, "Sn": 0.26}, "charges_of_unlike_sites_e": {"Rh1": -0.72, "Rh2": -1.0}, "mean_basin_volumes_Å3": {"Ba": 25.5, "Rh": 24.1, "Au": 25.3, "Sn": 23.0}}, "ground_state": {"method": "r²SCAN", "program": "our DFT code", "energy_above_hull_meV_per_atom": 62, "magnetic_order": "none"}, "run_times": {"this_property": ["Our DFT code, r²SCAN single point with Bader charges (10 atoms, 384 k-points): 54 s on 4 vCPUs (AMD EPYC)."]}}